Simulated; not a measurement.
{"formula": "BaMgAu2Ga2", "space_group": "P-3m1", "property": "relaxed structure and formation energy", "method": {"name": "r²SCAN", "program": "our DFT code", "known_error": "On alloys and other crystals with few anions or none in our tests, it missed measured formation enthalpies by 0.05 eV per atom and volumes by 1.5% on average. Its competing phases and elements may have used any of our builds. Put on one zero, their energies agreed within 0.13 meV per atom in nine of ten, but about one magnetic run in fifty ended in another state."}, "notes": ["A learned potential took the relaxation's first steps, and DFT finished it. No distortion of lower symmetry was looked for, except any that an order of spins or orbitals brings, so the crystal may be unstable against one.", "The values with spin–orbit coupling rest on a further run, with no atom moved. All the others leave it out. In our tests on six compounds, our DFT code and VASP differed by 0.01 eV per atom on average in the coupling's effect on the formation energy.", "The hull is built from a list of measured and predicted phases of these elements, in the same method. Most of those were relaxed by a learned potential and then loosely by DFT, which in a few left the potential's cell as it was.", "In our tests the cohesive energies of 22 transition metals missed by 0.4 eV per atom on average, and a compound carries its elements' errors in proportion.", "The states at the Fermi level are averaged over about 0.1 eV.", "The formation energy is relative to bcc Ba, hcp Mg, fcc Au and α-Ga.", "Our list of phases has no other structure of this formula, so none was compared."], "structure": {"cell": {"a": 4.493, "c": 7.857}, "sites": [["Ba", "1a", 0, 0, 0], ["Mg", "1b", 0, 0, 0.5], ["Au", "2d", "1/3", "2/3", 0.3282], ["Ga", "2d", "1/3", "2/3", 0.6898]], "relaxed_in": "r²SCAN", "before_relaxation": {"source": "a calculated one from the Alexandria database", "space_group": "P-3m1", "cell": {"a": 4.557, "c": 7.832}, "sites": [["Ba", "1a", 0, 0, 0], ["Mg", "1b", 0, 0, 0.5], ["Au", "2d", "1/3", "2/3", 0.3253], ["Ga", "2d", "1/3", "2/3", 0.6919]]}}, "values": {"formation_energy_eV_per_atom": -0.639, "energy_above_hull_meV_per_atom": 0, "cohesive_energy_eV_per_atom": 3.35, "band_gap_eV": 0.0, "states_at_fermi_level_per_eV_per_atom": 0.37, "unenhanced_sommerfeld_coefficient_mJ_per_K2_per_mol_of_atoms": 0.88, "density_g_per_cm3": 8.4, "volume_Å3_per_atom": 22.89, "magnetic_order": "none", "formation_energy_with_spin_orbit_eV_per_atom": -0.654, "band_gap_with_spin_orbit_eV": 0.0, "states_at_fermi_level_with_spin_orbit_per_eV_per_atom": 0.39, "dimensions_of_bonding": 3, "is_polar": false, "nearest_neighbours_Å": {"Au–Ga": 2.6, "Mg–Au": 2.92, "Ba–Ga": 3.56}, "neighbours": {"Ba": "6 Ga at 3.56 Å, 6 Au at 3.66 Å and 2 Mg at 3.93 Å", "Mg": "6 Au at 2.92 Å, 6 Ga at 2.99 Å and 2 Ba at 3.93 Å", "Au": "4 Ga (3 at 2.60 and 1 at 2.84 Å), 3 Mg at 2.92 Å and 3 Ba at 3.66 Å", "Ga": "4 Au (3 at 2.60 and 1 at 2.84 Å), 3 Mg at 2.99 Å and 3 Ba at 3.56 Å"}, "shortest_distances_of_other_pairs_Å": {"Au–Au": 3.74, "Ga–Ga": 3.95}, "lowest_mixture_of_other_formulas": [{"formula": "BaAuGa3", "space_group": "Cmcm", "share_of_atoms": 0.417, "formation_energy_eV_per_atom": -0.594, "structure_is_by_analogy": true}, {"formula": "MgAu", "space_group": "Pm-3m", "share_of_atoms": 0.333, "formation_energy_eV_per_atom": -0.61, "structure_is_from": "the Materials Project"}, {"formula": "BaAuGa", "space_group": "P2_13", "share_of_atoms": 0.25, "formation_energy_eV_per_atom": -0.738, "structure_is_from": "OQMD"}], "energy_above_that_mixture_meV_per_atom": -3}, "notes_on_the_results": {"notes": ["The relaxed crystal is itself among the listed phases, one from Alexandria.", "No lower state came from starting with parallel spins."]}, "run_times": {"relaxation_and_ground_state": ["The learned potential PET-MAD, first guess at the structure, which DFT may not use (6 atoms): 10 s on 4 vCPUs (AMD EPYC).", "Our DFT code, r²SCAN single point, 5 runs (6 atoms): from 8 s (75 k-points, spin-polarised) to 15 s (847 k-points) on 4 vCPUs (AMD EPYC), summing to 56 s.", "Our DFT code, r²SCAN relaxation (6 atoms, 375 k-points, 5 steps): 19 s on 4 vCPUs (AMD EPYC).", "Our DFT code, r²SCAN relaxation (6 atoms, 847 k-points, 4 steps): 10 s on 16 vCPUs (AMD EPYC).", "Our DFT code, r²SCAN single point with band energies (6 atoms, 375 k-points, bands at 202 k-points): 16 s on 4 vCPUs (AMD EPYC).", "Our DFT code, r²SCAN single point with density of states (6 atoms, 196 k-points, 1,568-point k-mesh for the density of states): 13 s on 4 vCPUs (AMD EPYC).", "Our DFT code, r²SCAN+SOC single point with density of states (6 atoms, 196 k-points, 1,568-point k-mesh for the density of states): 23 s on 16 vCPUs (AMD EPYC).", "Together these used 16 vCPU-minutes."]}}